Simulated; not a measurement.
{"material": "monolayer WSi₂N₄ on VN(100)", "family": "contacts to monolayer semiconductors", "design": {"channel": "WSi2N4", "contact": "VN", "face": null}, "system": "monolayer WSi₂N₄ on VN(100)", "channel": "WSi₂N₄", "contact": "VN", "contact_structure": "rock salt", "contact_face": "(100)", "method": "One unstrained sheet on a slab of the contact, relaxed in r²SCAN+rVV10 by our DFT code, with 0.1 eV of Gaussian smearing, from a structure that the learned potential PET-MAD had chosen and relaxed. The free sheet's HSE06 band edges, with spin–orbit shifts from r²SCAN in VASP, are placed by the electrostatic potential at the sheet's innermost atoms. The values are the cells' weighted mean.", "check_against_measurements": {"summary": "Against published spectra of 18 monolayers on clean conductors (such as those of Bruix et al.), hole barriers were 0.20 eV off (root mean square, and 0.64 at worst), and the change from one channel to another 0.13 eV off, while three monolayer transistors' electron barriers (Xing et al. and Liu et al.) were 0.16 to 0.63 eV under the calculated ones. The change from one contact to another is much less sure: in those spectra it was 0.23 eV off, no better than predicting no change (0.20), and in devices, mostly of thicker flakes that were calculated as one sheet, it was 0.34 eV off against 0.42, a gain that rests on one laboratory's series, with only 5 of 14 large calculated changes measured at half their size or more. One more measured contact gave no result, as its relaxation didn't settle. A later comparison, with one spectrum each of MoSSe, WSSe, PtTe₂, phosphorene, arsenene and PbI₂ (such as that of Sakano et al.), was worse: their hole barriers were 0.38 eV off (0.73 for phosphorene), and a change of channel 0.41 eV, against 0.73 for predicting none. Beyond those, only the dichalcogenides of Mo and W, PtSe₂, InSe and GaSe were compared. The other properties, the metallic compounds and most of the other contacts weren't.", "properties": {"electron barrier": {"bar": "missed, with an error of 0.23 eV in a change of contact in spectra, against 0.20 for predicting no change, though it met the bar in devices and, over all the spectra, for a change of channel", "least_change_taken_as_resolved": "0.45 eV"}, "hole barrier": {"bar": "missed, with an error of 0.23 eV in a change of contact in spectra, against 0.20 for predicting no change, though it met the bar in devices and, over all the spectra, for a change of channel", "least_change_taken_as_resolved": "0.45 eV"}}, "failed": {"a barrier's change between two contacts, against spectra": "an error in a change of 0.23 eV, against a bar of 0.40 and 0.20 for predicting no change, though it beat that against devices"}}, "limits": "This is an ideal, clean and static contact to an undoped sheet, unlike a metal that is evaporated straight onto one. The free sheet's edges are moved rigidly, which leaves out the contact's screening of the gap and the mixing of their states. Barriers read from transistors can be far lower. Only pure Fe, Co and Ni have spin, and no charge density wave is looked for. The sheet can shift one thin slab's work function by up to about 0.3 eV.", "definitions": "The electron barrier is the sheet's conduction edge less the Fermi level, and the hole barrier the Fermi level less its valence edge. The spacing is between the two facing planes of atoms. The work of separation parts the two without letting either relax.", "free_sheet": {"structure": "MoSi₂N₄ type (α₁)", "lattice_A": [2.892, 2.892], "ionisation_energy_eV": 5.548, "electron_affinity_eV": 2.854}, "values": {"electron_barrier_eV": 0.685, "hole_barrier_eV": 2.009, "work_function_of_slab_underside_eV": 3.794, "vacuum_level_change_on_adding_sheet_eV": -0.248, "rigid_work_of_separation_J_per_m2": 0.437, "spacing_between_outer_planes_A": 3.216}, "cells": [{"contact_thickness": "5 planes", "contact_strains": [-0.0006, -0.0108], "area_A2": 57.94, "weight": 0.5, "values": {"electron_barrier_eV": 0.694, "hole_barrier_eV": 2.0, "work_function_of_slab_underside_eV": 3.797, "vacuum_level_change_on_adding_sheet_eV": -0.247, "rigid_work_of_separation_J_per_m2": 0.435, "spacing_between_outer_planes_A": 3.211}, "largest_force_eV_per_A": 0.022, "structure_from_learned_potential": {"cell_A": [[2.892, 0.0, 0.0], [0.0, 20.035, 0.0], [0.0, 0.0, 32.617]], "symbols": ["W", "N", "Si", "N", "N", "Si", "N", "W", "N", "Si", "N", "N", "Si", "N", "W", "N", "Si", "N", "N", "Si", "N", "W", "N", "Si", "N", "N", "Si", "N", "W", "N", "Si", "N", "N", "Si", "N", "W", "N", "Si", "N", "N", "Si", "N", "W", "N", "Si", "N", "N", "Si", "N", "W", "N", "Si", "N", "N", "Si", "N", "V", "V", "V", "V", "V", "V", "V", "N", "N", "N", "N", "N", "N", "N", "V", "V", "V", "V", "V", "V", "V", "N", "N", "N", "N", "N", "N", "N", "V", "V", "V", "V", "V", "V", "V", "N", "N", "N", "N", "N", "N", "N", "V", "V", "V", "V", "V", "V", "V", "N", "N", "N", "N", "N", "N", "N", "V", "V", "V", "V", "V", "V", "V", "N", "N", "N", "N", "N", "N", "N"], "positions_A": [[2.902, 19.623, 22.066], [2.901, 21.296, 23.328], [2.9, 21.295, 25.056], [4.347, 20.465, 25.569], [2.902, 21.294, 20.782], [2.904, 21.284, 19.068], [4.35, 20.44, 18.567], [4.348, 22.129, 22.056], [4.347, 23.798, 23.323], [4.346, 23.796, 25.052], [5.793, 22.964, 25.559], [4.348, 23.795, 20.773], [4.35, 23.802, 19.056], [5.796, 22.958, 18.524], [2.902, 24.633, 22.054], [2.901, 26.295, 23.339], [2.9, 26.295, 25.066], [4.347, 25.461, 25.57], [2.902, 26.314, 20.795], [2.905, 26.318, 19.079], [4.35, 25.481, 18.566], [4.348, 27.138, 22.078], [4.347, 28.799, 23.362], [4.346, 28.797, 25.089], [5.793, 27.96, 25.588], [4.348, 28.812, 20.818], [4.35, 28.824, 19.102], [5.796, 27.996, 18.568], [2.902, 29.64, 22.1], [2.901, 31.305, 23.382], [2.9, 31.303, 25.108], [4.347, 30.465, 25.61], [2.902, 31.316, 20.847], [2.904, 31.319, 19.134], [4.35, 30.496, 18.617], [4.348, 32.145, 22.119], [4.347, 33.816, 23.385], [4.346, 33.813, 25.11], [5.793, 32.976, 25.616], [4.348, 33.81, 20.847], [4.35, 33.811, 19.132], [5.796, 32.983, 18.623], [2.902, 34.649, 22.113], [2.901, 36.325, 23.37], [2.9, 36.322, 25.096], [4.347, 35.488, 25.609], [2.902, 36.314, 20.831], [2.904, 36.303, 19.117], [4.35, 35.471, 18.618], [4.348, 37.154, 22.094], [4.347, 38.832, 23.345], [4.346, 38.829, 25.072], [5.793, 37.997, 25.587], [4.348, 38.812, 20.799], [4.35, 38.805, 19.081], [5.796, 37.963, 18.572], [-0.005, 17.248, 15.214], [-0.002, 14.229, 15.205], [-0.007, 11.507, 15.204], [0.003, 8.49, 15.216], [-0.006, 5.737, 15.209], [0.002, 2.862, 15.219], [-0.004, -0.052, 15.206], [1.442, 18.61, 15.494], [1.442, 15.743, 15.376], [1.442, 12.87, 15.498], [1.444, 9.997, 15.377], [1.445, 7.127, 15.487], [1.444, 4.283, 15.434], [1.445, 1.421, 15.417], [1.446, 18.604, 13.424], [1.446, 15.742, 13.424], [1.446, 12.88, 13.424], [1.446, 10.018, 13.424], [1.446, 7.156, 13.424], [1.446, 4.293, 13.424], [1.446, 1.431, 13.424], [0.0, 0.0, 13.237], [0.0, 17.173, 13.237], [0.0, 14.311, 13.237], [0.0, 11.449, 13.237], [0.0, 8.587, 13.237], [0.0, 5.724, 13.237], [0.0, 2.862, 13.237], [0.0, 0.0, 11.102], [0.0, 17.173, 11.102], [0.0, 14.311, 11.102], [0.0, 11.449, 11.102], [0.0, 8.587, 11.102], [0.0, 5.724, 11.102], [0.0, 2.862, 11.102], [1.446, 1.431, 11.243], [1.446, 18.604, 11.243], [1.446, 15.742, 11.243], [1.446, 12.88, 11.243], [1.446, 10.018, 11.243], [1.446, 7.156, 11.243], [1.446, 4.293, 11.243], [1.446, 1.431, 9.153], [1.446, 18.604, 9.153], [1.446, 15.742, 9.153], [1.446, 12.88, 9.153], [1.446, 10.018, 9.153], [1.446, 7.156, 9.153], [1.446, 4.293, 9.153], [0.0, 2.862, 9.114], [0.0, 0.0, 9.114], [0.0, 17.173, 9.114], [0.0, 14.311, 9.114], [0.0, 11.449, 9.114], [0.0, 8.587, 9.114], [0.0, 5.724, 9.114], [0.0, 2.862, 7.244], [0.0, 0.0, 7.244], [0.0, 17.173, 7.244], [0.0, 14.311, 7.244], [0.0, 11.449, 7.244], [0.0, 8.587, 7.244], [0.0, 5.724, 7.244], [1.446, 4.293, 7.0], [1.446, 1.431, 7.0], [1.446, 18.604, 7.0], [1.446, 15.742, 7.0], [1.446, 12.88, 7.0], [1.446, 10.018, 7.0], [1.446, 7.156, 7.0]]}, "structure_after_dft": {"cell_A": [[2.892, 0.0, 0.0], [0.0, 20.035, 0.0], [0.0, 0.0, 32.617]], "symbols": ["W", "N", "Si", "N", "N", "Si", "N", "W", "N", "Si", "N", "N", "Si", "N", "W", "N", "Si", "N", "N", "Si", "N", "W", "N", "Si", "N", "N", "Si", "N", "W", "N", "Si", "N", "N", "Si", "N", "W", "N", "Si", "N", "N", "Si", "N", "W", "N", "Si", "N", "N", "Si", "N", "W", "N", "Si", "N", "N", "Si", "N", "V", "V", "V", "V", "V", "V", "V", "N", "N", "N", "N", "N", "N", "N", "V", "V", "V", "V", "V", "V", "V", "N", "N", "N", "N", "N", "N", "N", "V", "V", "V", "V", "V", "V", "V", "N", "N", "N", "N", "N", "N", "N", "V", "V", "V", "V", "V", "V", "V", "N", "N", "N", "N", "N", "N", "N", "V", "V", "V", "V", "V", "V", "V", "N", "N", "N", "N", "N", "N", "N"], "positions_A": [[2.886, 19.605, 22.039], [2.886, 21.278, 23.284], [2.886, 21.278, 25.019], [4.332, 20.448, 25.517], [2.886, 21.275, 20.78], [2.886, 21.268, 19.046], [4.332, 20.425, 18.566], [4.332, 22.11, 22.031], [4.332, 23.778, 23.282], [4.332, 23.779, 25.018], [5.778, 22.946, 25.511], [4.332, 23.779, 20.774], [4.332, 23.785, 19.038], [5.778, 22.942, 18.535], [2.886, 24.614, 22.033], [2.886, 26.276, 23.299], [2.886, 26.279, 25.034], [4.332, 25.443, 25.522], [2.886, 26.294, 20.797], [2.886, 26.299, 19.065], [4.332, 25.464, 18.571], [4.332, 27.119, 22.056], [4.332, 28.781, 23.32], [4.332, 28.782, 25.054], [5.778, 27.944, 25.541], [4.332, 28.793, 20.817], [4.332, 28.803, 19.084], [5.778, 27.974, 18.577], [2.886, 29.622, 22.075], [2.886, 31.288, 23.336], [2.886, 31.288, 25.069], [4.332, 30.45, 25.559], [2.886, 31.298, 20.84], [2.886, 31.3, 19.109], [4.332, 30.474, 18.618], [4.332, 32.127, 22.089], [4.332, 33.799, 23.336], [4.332, 33.798, 25.069], [5.778, 32.96, 25.563], [4.332, 33.792, 20.837], [4.332, 33.791, 19.104], [5.778, 32.963, 18.613], [2.886, 34.631, 22.082], [2.886, 36.307, 23.321], [2.886, 36.306, 25.054], [4.332, 35.472, 25.553], [2.886, 36.295, 20.822], [2.886, 36.287, 19.091], [4.332, 35.454, 18.613], [4.332, 37.136, 22.064], [4.332, 38.813, 23.298], [4.332, 38.812, 25.033], [5.778, 37.98, 25.533], [4.332, 38.795, 20.793], [4.332, 38.79, 19.057], [5.778, 37.948, 18.571], [0.002, 17.226, 15.244], [0.001, 14.265, 15.239], [0.001, 11.489, 15.238], [0.003, 8.54, 15.246], [0.003, 5.729, 15.238], [0.004, 2.871, 15.25], [0.003, -0.023, 15.238], [1.448, 18.615, 15.538], [1.448, 15.746, 15.46], [1.447, 12.878, 15.543], [1.448, 10.012, 15.466], [1.448, 7.142, 15.525], [1.449, 4.293, 15.505], [1.449, 1.43, 15.486], [1.446, 18.604, 13.391], [1.446, 15.742, 13.391], [1.446, 12.88, 13.391], [1.446, 10.018, 13.391], [1.446, 7.156, 13.391], [1.446, 4.293, 13.391], [1.446, 1.431, 13.391], [0.0, 0.0, 13.333], [0.0, 17.173, 13.333], [0.0, 14.311, 13.333], [0.0, 11.449, 13.333], [0.0, 8.587, 13.333], [0.0, 5.724, 13.333], [0.0, 2.862, 13.333], [0.0, 0.0, 11.286], [0.0, 17.173, 11.286], [0.0, 14.311, 11.286], [0.0, 11.449, 11.286], [0.0, 8.587, 11.286], [0.0, 5.724, 11.286], [0.0, 2.862, 11.286], [1.446, 1.431, 11.31], [1.446, 18.604, 11.31], [1.446, 15.742, 11.31], [1.446, 12.88, 11.31], [1.446, 10.018, 11.31], [1.446, 7.156, 11.31], [1.446, 4.293, 11.31], [1.446, 1.431, 9.246], [1.446, 18.604, 9.246], [1.446, 15.742, 9.246], [1.446, 12.88, 9.246], [1.446, 10.018, 9.246], [1.446, 7.156, 9.246], [1.446, 4.293, 9.246], [0.0, 2.862, 9.263], [0.0, 0.0, 9.263], [0.0, 17.173, 9.263], [0.0, 14.311, 9.263], [0.0, 11.449, 9.263], [0.0, 8.587, 9.263], [0.0, 5.724, 9.263], [0.0, 2.862, 7.37], [0.0, 0.0, 7.37], [0.0, 17.173, 7.37], [0.0, 14.311, 7.37], [0.0, 11.449, 7.37], [0.0, 8.587, 7.37], [0.0, 5.724, 7.37], [1.446, 4.293, 7.107], [1.446, 1.431, 7.107], [1.446, 18.604, 7.107], [1.446, 15.742, 7.107], [1.446, 12.88, 7.107], [1.446, 10.018, 7.107], [1.446, 7.156, 7.107]]}}, {"contact_thickness": "6 planes", "contact_strains": [-0.0006, -0.0108], "area_A2": 57.94, "weight": 0.5, "values": {"electron_barrier_eV": 0.676, "hole_barrier_eV": 2.018, "work_function_of_slab_underside_eV": 3.791, "vacuum_level_change_on_adding_sheet_eV": -0.249, "rigid_work_of_separation_J_per_m2": 0.439, "spacing_between_outer_planes_A": 3.222}, "largest_force_eV_per_A": 0.037, "structure_from_learned_potential": {"cell_A": [[2.892, 0.0, 0.0], [0.0, 20.035, 0.0], [0.0, 0.0, 34.784]], "symbols": ["W", "N", "Si", "N", "N", "Si", "N", "W", "N", "Si", "N", "N", "Si", "N", "W", "N", "Si", "N", "N", "Si", "N", "W", "N", "Si", "N", "N", "Si", "N", "W", "N", "Si", "N", "N", "Si", "N", "W", "N", "Si", "N", "N", "Si", "N", "W", "N", "Si", "N", "N", "Si", "N", "W", "N", "Si", "N", "N", "Si", "N", "V", "V", "V", "V", "V", "V", "V", "N", "N", "N", "N", "N", "N", "N", "V", "V", "V", "V", "V", "V", "V", "N", "N", "N", "N", "N", "N", "N", "V", "V", "V", "V", "V", "V", "V", "N", "N", "N", "N", "N", "N", "N", "V", "V", "V", "V", "V", "V", "V", "N", "N", "N", "N", "N", "N", "N", "V", "V", "V", "V", "V", "V", "V", "N", "N", "N", "N", "N", "N", "N", "V", "V", "V", "V", "V", "V", "V", "N", "N", "N", "N", "N", "N", "N"], "positions_A": [[1.854, 5.44, 24.247], [1.852, 7.116, 25.502], [1.852, 7.113, 27.23], [3.298, 6.282, 27.743], [1.851, 7.102, 22.955], [1.85, 7.097, 21.238], [3.295, 6.254, 20.725], [3.298, 7.944, 24.226], [3.298, 9.614, 25.495], [3.298, 9.613, 27.223], [4.744, 8.782, 27.732], [3.301, 9.618, 22.949], [3.304, 9.614, 21.233], [4.752, 8.771, 20.723], [1.853, 10.451, 24.226], [1.852, 12.115, 25.503], [1.852, 12.114, 27.231], [3.298, 11.28, 27.735], [1.85, 12.122, 22.955], [1.85, 12.13, 21.239], [3.294, 11.291, 20.708], [3.298, 12.954, 24.238], [3.298, 14.616, 25.524], [3.298, 14.614, 27.251], [4.744, 13.778, 27.752], [3.301, 14.632, 22.981], [3.306, 14.64, 21.266], [4.752, 13.807, 20.744], [1.854, 15.458, 24.263], [1.852, 17.122, 25.544], [1.852, 17.12, 27.27], [3.299, 16.282, 27.772], [1.852, 17.132, 23.003], [1.853, 17.14, 21.288], [3.298, 16.314, 20.764], [3.299, 17.961, 24.28], [3.299, 19.63, 25.553], [3.298, 19.627, 27.278], [4.745, 18.79, 27.784], [3.302, 19.632, 23.016], [3.305, 19.632, 21.302], [4.752, 18.807, 20.789], [1.855, 20.466, 24.284], [1.853, 22.14, 25.544], [1.852, 22.136, 27.27], [3.299, 21.302, 27.78], [1.853, 22.13, 23.004], [1.854, 22.126, 21.289], [3.299, 21.294, 20.785], [3.3, 22.971, 24.269], [3.299, 24.647, 25.523], [3.298, 24.644, 27.25], [4.744, 23.812, 27.764], [3.301, 24.634, 22.982], [3.305, 24.624, 21.267], [4.752, 23.788, 20.765], [0.001, 17.08, 17.375], [-0.019, 14.351, 17.372], [0.026, 11.383, 17.38], [-0.017, 8.574, 17.378], [0.022, 5.779, 17.376], [-0.011, 2.792, 17.371], [-0.011, 0.064, 17.37], [1.434, 18.592, 17.54], [1.44, 15.719, 17.659], [1.446, 12.86, 17.559], [1.45, 9.997, 17.624], [1.452, 7.161, 17.631], [1.443, 4.296, 17.552], [1.439, 1.429, 17.658], [1.446, 18.604, 15.588], [1.446, 15.742, 15.588], [1.446, 12.88, 15.588], [1.446, 10.018, 15.588], [1.446, 7.156, 15.588], [1.446, 4.293, 15.588], [1.446, 1.431, 15.588], [0.0, 0.0, 15.41], [0.0, 17.173, 15.41], [0.0, 14.311, 15.41], [0.0, 11.449, 15.41], [0.0, 8.587, 15.41], [0.0, 5.724, 15.41], [0.0, 2.862, 15.41], [0.0, 0.0, 13.219], [0.0, 17.173, 13.219], [0.0, 14.311, 13.219], [0.0, 11.449, 13.219], [0.0, 8.587, 13.219], [0.0, 5.724, 13.219], [0.0, 2.862, 13.219], [1.446, 1.431, 13.416], [1.446, 18.604, 13.416], [1.446, 15.742, 13.416], [1.446, 12.88, 13.416], [1.446, 10.018, 13.416], [1.446, 7.156, 13.416], [1.446, 4.293, 13.416], [1.446, 1.431, 11.407], [1.446, 18.604, 11.407], [1.446, 15.742, 11.407], [1.446, 12.88, 11.407], [1.446, 10.018, 11.407], [1.446, 7.156, 11.407], [1.446, 4.293, 11.407], [0.0, 2.862, 11.198], [0.0, 0.0, 11.198], [0.0, 17.173, 11.198], [0.0, 14.311, 11.198], [0.0, 11.449, 11.198], [0.0, 8.587, 11.198], [0.0, 5.724, 11.198], [0.0, 2.862, 9.047], [0.0, 0.0, 9.047], [0.0, 17.173, 9.047], [0.0, 14.311, 9.047], [0.0, 11.449, 9.047], [0.0, 8.587, 9.047], [0.0, 5.724, 9.047], [1.446, 4.293, 9.202], [1.446, 1.431, 9.202], [1.446, 18.604, 9.202], [1.446, 15.742, 9.202], [1.446, 12.88, 9.202], [1.446, 10.018, 9.202], [1.446, 7.156, 9.202], [1.446, 4.293, 7.257], [1.446, 1.431, 7.257], [1.446, 18.604, 7.257], [1.446, 15.742, 7.257], [1.446, 12.88, 7.257], [1.446, 10.018, 7.257], [1.446, 7.156, 7.257], [0.0, 5.724, 7.0], [0.0, 2.862, 7.0], [0.0, 0.0, 7.0], [0.0, 17.173, 7.0], [0.0, 14.311, 7.0], [0.0, 11.449, 7.0], [0.0, 8.587, 7.0]]}, "structure_after_dft": {"cell_A": [[2.892, 0.0, 0.0], [0.0, 20.035, 0.0], [0.0, 0.0, 34.784]], "symbols": ["W", "N", "Si", "N", "N", "Si", "N", "W", "N", "Si", "N", "N", "Si", "N", "W", "N", "Si", "N", "N", "Si", "N", "W", "N", "Si", "N", "N", "Si", "N", "W", "N", "Si", "N", "N", "Si", "N", "W", "N", "Si", "N", "N", "Si", "N", "W", "N", "Si", "N", "N", "Si", "N", "W", "N", "Si", "N", "N", "Si", "N", "V", "V", "V", "V", "V", "V", "V", "N", "N", "N", "N", "N", "N", "N", "V", "V", "V", "V", "V", "V", "V", "N", "N", "N", "N", "N", "N", "N", "V", "V", "V", "V", "V", "V", "V", "N", "N", "N", "N", "N", "N", "N", "V", "V", "V", "V", "V", "V", "V", "N", "N", "N", "N", "N", "N", "N", "V", "V", "V", "V", "V", "V", "V", "N", "N", "N", "N", "N", "N", "N", "V", "V", "V", "V", "V", "V", "V", "N", "N", "N", "N", "N", "N", "N"], "positions_A": [[1.838, 5.425, 24.215], [1.838, 7.101, 25.452], [1.838, 7.1, 27.187], [3.284, 6.269, 27.687], [1.836, 7.086, 22.945], [1.834, 7.082, 21.209], [3.278, 6.238, 20.72], [3.283, 7.929, 24.196], [3.284, 9.599, 25.447], [3.284, 9.6, 27.182], [4.73, 8.768, 27.678], [3.285, 9.602, 22.942], [3.286, 9.6, 21.208], [4.734, 8.757, 20.72], [1.838, 10.434, 24.197], [1.838, 12.099, 25.458], [1.838, 12.1, 27.193], [3.284, 11.265, 27.683], [1.836, 12.108, 22.951], [1.834, 12.115, 21.216], [3.278, 11.277, 20.711], [3.284, 12.938, 24.212], [3.284, 14.6, 25.48], [3.284, 14.601, 27.214], [4.73, 13.764, 27.702], [3.285, 14.618, 22.979], [3.287, 14.624, 21.247], [4.734, 13.793, 20.749], [1.838, 15.442, 24.237], [1.838, 17.106, 25.5], [1.838, 17.107, 27.233], [3.284, 16.268, 27.721], [1.837, 17.116, 22.999], [1.835, 17.122, 21.266], [3.28, 16.296, 20.765], [3.284, 17.946, 24.253], [3.284, 19.616, 25.506], [3.284, 19.616, 27.239], [4.73, 18.778, 27.732], [3.285, 19.616, 23.009], [3.286, 19.615, 21.278], [4.733, 18.789, 20.79], [1.838, 20.451, 24.255], [1.838, 22.126, 25.495], [1.838, 22.125, 27.228], [3.284, 21.29, 27.726], [1.837, 22.112, 22.994], [1.835, 22.108, 21.261], [3.279, 21.276, 20.776], [3.284, 22.955, 24.237], [3.284, 24.633, 25.473], [3.284, 24.632, 27.206], [4.73, 23.8, 27.708], [3.285, 24.618, 22.972], [3.286, 24.608, 21.239], [4.733, 23.77, 20.762], [0.022, 17.145, 17.392], [-0.005, 14.32, 17.39], [0.018, 11.443, 17.398], [-0.008, 8.597, 17.391], [0.033, 5.753, 17.396], [-0.008, 2.854, 17.39], [-0.001, 0.036, 17.39], [1.451, 18.607, 17.634], [1.457, 15.736, 17.68], [1.452, 12.88, 17.656], [1.451, 10.021, 17.667], [1.46, 7.171, 17.672], [1.453, 4.306, 17.645], [1.446, 1.443, 17.685], [1.446, 18.604, 15.582], [1.446, 15.742, 15.582], [1.446, 12.88, 15.582], [1.446, 10.018, 15.582], [1.446, 7.156, 15.582], [1.446, 4.293, 15.582], [1.446, 1.431, 15.582], [0.0, 0.0, 15.445], [0.0, 17.173, 15.445], [0.0, 14.311, 15.445], [0.0, 11.449, 15.445], [0.0, 8.587, 15.445], [0.0, 5.724, 15.445], [0.0, 2.862, 15.445], [0.0, 0.0, 13.255], [0.0, 17.173, 13.255], [0.0, 14.311, 13.255], [0.0, 11.449, 13.255], [0.0, 8.587, 13.255], [0.0, 5.724, 13.255], [0.0, 2.862, 13.255], [1.446, 1.431, 13.446], [1.446, 18.604, 13.446], [1.446, 15.742, 13.446], [1.446, 12.88, 13.446], [1.446, 10.018, 13.446], [1.446, 7.156, 13.446], [1.446, 4.293, 13.446], [1.446, 1.431, 11.428], [1.446, 18.604, 11.428], [1.446, 15.742, 11.428], [1.446, 12.88, 11.428], [1.446, 10.018, 11.428], [1.446, 7.156, 11.428], [1.446, 4.293, 11.428], [0.0, 2.862, 11.236], [0.0, 0.0, 11.236], [0.0, 17.173, 11.236], [0.0, 14.311, 11.236], [0.0, 11.449, 11.236], [0.0, 8.587, 11.236], [0.0, 5.724, 11.236], [0.0, 2.862, 9.103], [0.0, 0.0, 9.103], [0.0, 17.173, 9.103], [0.0, 14.311, 9.103], [0.0, 11.449, 9.103], [0.0, 8.587, 9.103], [0.0, 5.724, 9.103], [1.446, 4.293, 9.239], [1.446, 1.431, 9.239], [1.446, 18.604, 9.239], [1.446, 15.742, 9.239], [1.446, 12.88, 9.239], [1.446, 10.018, 9.239], [1.446, 7.156, 9.239], [1.446, 4.293, 7.294], [1.446, 1.431, 7.294], [1.446, 18.604, 7.294], [1.446, 15.742, 7.294], [1.446, 12.88, 7.294], [1.446, 10.018, 7.294], [1.446, 7.156, 7.294], [0.0, 5.724, 7.015], [0.0, 2.862, 7.015], [0.0, 0.0, 7.015], [0.0, 17.173, 7.015], [0.0, 14.311, 7.015], [0.0, 11.449, 7.015], [0.0, 8.587, 7.015]]}}], "run_times": ["starting structure from the learned potential PET-MAD, 2 runs (126 to 140 atoms): 93 to 104 s each on 16 vCPUs (AMD EPYC).", "r²SCAN+rVV10 relaxation in our DFT code, 2 runs (126 to 140 atoms): 688 to 2,713 s each on 60 vCPUs (AMD EPYC, Intel Xeon).", "r²SCAN+rVV10 single point in our DFT code, 2 runs (126 to 140 atoms): 196 to 244 s each on 60 vCPUs (AMD EPYC).", "r²SCAN+rVV10 single points on the whole and its two parts in our DFT code, 2 runs (126 to 140 atoms): 357 to 387 s each on 60 vCPUs (AMD EPYC, Intel Xeon)."]}